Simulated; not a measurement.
{"formula": "Zr4Co3Al16", "space_group": "P4/mmm", "property": "plasma frequency and Fermi velocity", "method": {"name": "r²SCAN", "program": "The DFT code and BoltzTraP2 26.3.1", "known_error": "In our tests on 28 metals, its plasma frequencies missed the measured ones by 13% in the median and were mostly too high, most of all in the magnets Fe and FeSn, at 1.7 and 2.6 times the measured."}, "notes": ["BoltzTraP2 interpolated the bands from 385 irreducible k-points. The sums over the Fermi surface are at 300 K, without spin–orbit coupling. The plasma frequency is Drude's, unscreened. All electrons are taken to have one mean free path λ, which isn't calculated. Correlations that make electrons heavier are left out.", "The remaining notes are on the crystal's structure and ground state.", "r²SCAN puts the magnetic metals Cr, Fe and Co too low in energy beside many of their compounds, so one that has been made can seem unstable, most of all where that element is among its competing phases."], "structure": {"cell": {"a": 5.848, "c": 10.807}, "sites": [["Zr", "4i", 0, 0.5, 0.1915], ["Co", "1a", 0, 0, 0], ["Co", "2e", 0, 0.5, 0.5], ["Al", "2g", 0, 0, 0.2132], ["Al", "2h", 0.5, 0.5, 0.1949], ["Al", "4j", 0.2754, 0.2754, 0], ["Al", "8r", 0.2528, 0.2528, 0.3811]], "relaxed_in": "r²SCAN", "starting_structure": "a calculated one from the Alexandria database"}, "values": {"plasma_frequency_eV": 3.22, "rms_fermi_velocity_1e5_m_per_s": 4.27, "resistivity_times_mean_free_path_1e-16_ohm_m2": 22.0, "lowest_plasma_frequency_eV": 2.4, "highest_plasma_frequency_eV": 3.56, "resistivity_times_mean_free_path_along_best_axis_1e-16_ohm_m2": 18.0, "resistivity_times_mean_free_path_along_worst_axis_1e-16_ohm_m2": 39.9}, "ground_state": {"method": "r²SCAN", "program": "dft", "energy_above_hull_meV_per_atom": 49, "magnetic_order": "none"}, "notes_on_the_results": {"notes": ["The plasma frequency is 3.56 eV in the ab plane and 2.40 along c, with a root mean square of 3.22. On their own k-mesh, these sums have 0.35 states per eV and atom at the Fermi level.", "The resistivity times λ is 18.0 × 10⁻¹⁶ Ω m² in the ab plane and 39.9 along c, with a harmonic mean of 22.0."]}, "run_times": {"this_property": ["r²SCAN single point with band energies, 7 runs (23 atoms, 128 k-points): from 10 s (bands at 30 k-points) to 28 s (bands at 385 k-points) on 16 vCPUs (AMD EPYC), summing to 2.5 min.", "BoltzTraP2, band interpolation and Boltzmann transport, 4 runs (23 atoms, 9 bands): from 4 s (30 irreducible k-points) to 5 s (385 irreducible k-points) on 4 vCPUs (AMD EPYC), summing to 17 s.", "Together these used 42 vCPU-minutes."]}}